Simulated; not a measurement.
{"formula": "ScCo2B2C", "space_group": "I4/mmm", "property": "orbital make-up of the electronic states", "method": {"name": "r²SCAN, with Löwdin's projections of the states", "program": "our DFT code", "known_error": "In our tests on 61 crystals, our DFT code and VASP agreed within 0.05 eV on a centre and 1 point on a share nine times in ten, but another choice of orbitals often changes a share by 10 to 60% of itself, and typically moves a centre by 0.1 eV, or by 0.3 for an early metal's d and 0.7 for a metal's p."}, "notes": ["Our DFT code projects the states on free atoms' orbitals, made orthogonal by Löwdin's method, and our own script averages over energy, so counts and shares are approximate.", "A shell's centre is the mean energy of the middle 80% of its filled states, over all its element's atoms, and its marks are the means around their 10% and 90% points. Its count includes its share of the bonds, so a formally empty shell has one too.", "Energies are from the Fermi level, and states are counted down to −12 eV, or −17 for Sc 3d, B 2p and C 2p. A shell may have gaps between its marks, so its centre is a mean and needn't be a level. Weight in a distant band can pull a mark far out, and the centre too.", "Densities of states are of both spins, and are converged to about 5%, except beside narrow peaks and in dips. Those at the Fermi level are averaged over about 0.1 eV, so beside a steep edge they take in its tail.", "The rest of the states lies in shells that aren't named, such as most elements' outer s, or in no orbital, as between the atoms. Most metals' empty p shells aren't projected on, so their neighbours' counts and shares take in part of that weight.", "The d shell of Sc is wide enough to take in part of the neighbours' states, so its weight in the filled states and at the Fermi level can be too high.", "The remaining notes are on the crystal's structure and ground state.", "r²SCAN puts the magnetic metals Cr, Fe and Co too low in energy beside many of their compounds, so one that has been made can seem unstable, most of all where that element is among its competing phases.", "r²SCAN can give a metal moments that are too large, or that the real one lacks, and can choose the wrong order."], "structure": {"cell": {"a": 3.335, "c": 10.738}, "sites": [["Sc", "2a", 0, 0, 0], ["Co", "4d", 0, 0.5, 0.25], ["B", "4e", 0, 0, 0.3612], ["C", "2b", 0, 0, 0.5]], "relaxed_in": "r²SCAN", "starting_structure": "a calculated one from the Alexandria database"}, "values": {"filled_shells": {"Sc 3d": {"electrons_per_atom": 1.7, "centre_eV": -3.15, "lower_mark_eV": -9.6, "upper_mark_eV": -0.6}, "Co 3d": {"electrons_per_atom": 7.8, "centre_eV": -2.26, "lower_mark_eV": -4.8, "upper_mark_eV": -0.6}, "B 2p": {"electrons_per_atom": 2.7, "centre_eV": -4.64, "lower_mark_eV": -8.9, "upper_mark_eV": -1.6}, "C 2p": {"electrons_per_atom": 3.5, "centre_eV": -4.77, "lower_mark_eV": -9.4, "upper_mark_eV": -1.0}}, "states_at_the_fermi_level_per_eV_per_atom": 0.34, "mean_states_per_eV_per_atom_in_ranges_from_the_fermi_level": {"−1.5 to 0 eV": 0.75, "−0.3 to 0 eV": 0.55, "0 to 0.3 eV": 0.36, "0 to 1.5 eV": 0.44}, "shares_at_the_fermi_level_percent": {"Co 3d": 83, "Sc 3d": 7, "B 2p": 5, "C 2p": 3, "the rest": 3}, "states_at_the_fermi_level_per_eV_per_atom_of_its_element": {"Sc 3d": 0.13, "Co 3d": 0.85, "B 2p": 0.047, "C 2p": 0.064}}, "ground_state": {"method": "r²SCAN", "program": "our DFT code", "energy_above_hull_meV_per_atom": 52, "magnetic_order": "antiferromagnetic"}, "notes_on_the_results": {"notes": ["Within 1.5 eV of the Fermi level the density of states, per eV and atom and averaged over about 0.1 eV, is highest (1.28) at −1.30 eV. Within 1.5 eV of the Fermi level it is lowest (0.32) at +0.10 eV."]}, "run_times": {"this_property": ["Our DFT code, r²SCAN single point with density of states (12 atoms, 484 k-points, 2,400-point k-mesh for the density of states, spin-polarised): 38 s on 16 vCPUs (AMD EPYC)."]}}